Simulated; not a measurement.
{"formula": "CoPdIrO6", "space_group": "P-31c", "property": "a calculation that gave no result", "of": {"calculation": "magnetocrystalline anisotropy", "settings": {"functional": "r2SCAN", "self-consistent": false}}, "method": {"name": "magnetocrystalline anisotropy, for the crystal as relaxed in r²SCAN+U (U = 2.3 eV on Co)", "program": "dft"}, "notes": ["The remaining notes are on the crystal's structure and ground state.", "The magnetic orders were compared without spin–orbit coupling, which is strong on Ir, and can change which is lowest.", "r²SCAN+U can choose the wrong magnetic order, or give one to a crystal that really has none."], "caution": "The crystal's structure or ground state is in some doubt; see the notes after the results.", "structure": {"cell": {"a": 5.067, "c": 8.695}, "sites": [["Co", "2b", 0, 0, 0], ["Pd", "2c", "1/3", "2/3", 0.25], ["Ir", "2d", "2/3", "1/3", 0.25], ["O", "12i", 0.0092, 0.3534, 0.6283]], "relaxed_in": "r²SCAN+U (U = 2.3 eV on Co)", "starting_structure": "a calculated one from the Alexandria database"}, "ground_state": {"method": "r²SCAN+U", "program": "dft", "energy_above_hull_meV_per_atom": 84, "magnetic_order": "ferrimagnetic", "kind_of_order_is_decided_in_this_method": false}, "notes_on_the_results": {"notes": ["The anisotropy is not settled, since the spins' response to spin–orbit coupling comes out unstable. An unstable response may be the method's fault, or the calculated collinear order may be no minimum.", "The remaining notes are on the crystal's structure and ground state.", "The Co and Ir ions lie on a symmetry axis and, by a rough count from the net moment, may have their d level partly filled, and no run started from a Jahn–Teller distortion that alternates from ion to ion. So r²SCAN+U could have missed a gap that needs such a distortion, or an order of the orbitals or charges.", "The crystal comes out as a metal with its U, which suits insulators: a U favours moments, and an order of charges or orbitals that would open a gap can be missed.", "Spin–orbit coupling takes the ground state's density of states at the Fermi level from 0.09 to 0.22 per eV per atom."]}, "run_times": {"this_calculation": ["r²SCAN single point with force-theorem magnetic anisotropy, stopped by an error, 3 runs (18 atoms, 320 k-points, spin-polarised): 43 s to 1.7 min each on 16 vCPUs, summing to 3.2 min."]}}